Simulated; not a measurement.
{"formula": "Tb3CuSnS7", "space_group": "P6_3", "property": "orbital make-up of the electronic states", "method": {"name": "r²SCAN, with Löwdin's projections of the states", "program": "our DFT code", "known_error": "In our tests on 61 crystals, our DFT code and VASP agreed within 0.05 eV on a centre and 1 point on a share nine times in ten, but another choice of orbitals often changes a share by 10 to 60% of itself, and typically moves a centre by 0.1 eV, or by 0.3 for an early metal's d and 0.7 for a metal's p."}, "notes": ["Our DFT code projects the states on free atoms' orbitals, made orthogonal by Löwdin's method, and our own script averages over energy, so counts and shares are approximate.", "A shell's centre is the mean energy of the middle 80% of its filled states, over all its element's atoms, and its marks are the means around their 10% and 90% points. Its count includes its share of the bonds, so a formally empty shell has one too.", "Energies are from the valence-band top, and states are counted down to −12 eV, or −17 for Tb 5d, Sn 5s, Sn 5p and S 3p. A shell may have gaps between its marks, so its centre is a mean and needn't be a level. Weight in a distant band can pull a mark far out, and the centre too.", "The shares of the highest filled and the lowest empty state are means over any states that are degenerate with them. Those within 0.3 eV can differ, since a flatter band nearby can outweigh that state.", "The rest of the states lies in shells that aren't named, such as most elements' outer s, or in no orbital, as between the atoms. Most metals' empty p shells aren't projected on, so their neighbours' counts and shares take in part of that weight.", "The d shell of Tb is wide enough to take in part of the neighbours' states, so its weight in the filled states can be too high.", "These states are calculated without spin–orbit coupling, which would split Sn 5p.", "The remaining notes are on the crystal's structure and ground state.", "Tb is calculated as trivalent, with its 4f electrons held in the core, so their moment and levels are left out. Its PAW file is pslibrary's, regenerated with an added f projector that was set by agreement with VASP.", "r²SCAN puts Cu's and Ag's filled d levels too high, so such a compound's gap is typically 0.6 to 1.1 eV too narrow, and can close.", "The ground state's values with spin–orbit coupling are our DFT code's without it, plus the changes that VASP finds in r²SCAN, since our DFT code can't add it with our PAW files that hold 4f electrons in the core."], "values": {"filled_shells": {"Tb 5d": {"electrons_per_atom": 1.8, "centre_eV": null, "lower_mark_eV": null, "upper_mark_eV": -1.0}, "Cu 3d": {"electrons_per_atom": 9.7, "centre_eV": -1.72, "lower_mark_eV": -3.4, "upper_mark_eV": -0.4}, "Sn 5s": {"electrons_per_atom": 1.2, "centre_eV": -8.71, "lower_mark_eV": -13.7, "upper_mark_eV": -5.3}, "Sn 5p": {"electrons_per_atom": 1.9, "centre_eV": null, "lower_mark_eV": null, "upper_mark_eV": -2.2}, "S 3p": {"electrons_per_atom": 4.7, "centre_eV": -2.66, "lower_mark_eV": -4.6, "upper_mark_eV": -0.9}}, "shares_within_0.3_eV_of_the_valence_band_top_percent": {"S 3p": 56, "Cu 3d": 33, "Tb 5d": 8, "the rest": 2}, "shares_within_0.3_eV_of_the_conduction_band_bottom_percent": {"S 3p": 36, "Sn 5s": 28, "Tb 5d": 21, "Sn 5p": 3, "Cu 3d": 1, "the rest": 11}, "shares_of_the_highest_filled_state_percent": {"S 3p": 64, "Cu 3d": 29, "Tb 5d": 4, "the rest": 2}, "shares_of_the_lowest_empty_state_percent": {"S 3p": 32, "Sn 5s": 30, "Tb 5d": 21, "Sn 5p": 4, "the rest": 13}}, "structure": {"cell": {"a": 9.756, "c": 6.251}, "sites": [["Tb", "6c", 0.1522, 0.3601, 0], ["Cu", "2a", 0, 0, 0.1122], ["Sn", "2b", "1/3", "2/3", 0.4342], ["S", "2b", "1/3", "2/3", 0.815], ["S", "6c", 0.0829, 0.5615, 0.2555], ["S", "6c", 0.1152, 0.2604, 0.5802]], "relaxed_in": "r²SCAN", "starting_structure": "a calculated one from the Materials Project"}, "ground_state": {"method": "r²SCAN", "program": "our DFT code", "energy_above_hull_meV_per_atom": 1, "magnetic_order_without_4f_moments": "none"}, "notes_on_the_results": {"notes": ["Part of Tb 5d lies far down, among the s bands, which pull its lower mark down to −12.0 eV, and can pull its centre too, which comes out at −3.74 eV, so neither is given as a value.", "Part of Sn 5p lies far down, among the s bands, which pull its lower mark down to −12.8 eV, and can pull its centre too, which comes out at −6.34 eV, so neither is given as a value."]}, "run_times": {"this_property": ["Our DFT code, r²SCAN single point with density of states (24 atoms, 36 k-points, 441-point k-mesh for the density of states): 71 s on 16 vCPUs (AMD EPYC)."]}}